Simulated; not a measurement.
{"formula": "Na2Ti3O7", "space_group": "P2_1/m", "property": "the band gap in LAK, TASK, mTASK or HLE17, semilocal stand-ins for a hybrid", "method": {"name": "a meta-GGA made for gaps, starting from the crystal as relaxed in r²SCAN", "program": "VASP 6.6.1", "settings": {"functional": "HLE17"}, "run_in": "HLE17", "in_general": "Each meta-GGA is self-consistent on the ground state's structure and magnetic order, without spin–orbit coupling. In our tests against measured gaps, mean errors for s–p semiconductors and wide-gap insulators were: TASK +0.1 and −0.5 eV, mTASK +0.4 and +0.5, LAK −0.2 and −2.4, HLE17 −0.3 and −1.7, and r²SCAN −0.6 and −2.5. All were low for oxides with empty d shells, and TASK averaged −0.7 in oxides and fluorides. VASP gives the levels, and our own scripts find the band edges. Any check in GPAW calls Libxc through a wrapper of our own for LAK and HLE17, and makes some of its PAW files afresh.", "caveats": ["HLE17's authors scaled its exchange and correlation empirically, partly to match semiconductors' measured band gaps, and this crystal may have been among those used."]}, "structure": {"cell": {"a": 8.551, "b": 3.784, "c": 9.137, "beta": 101.72}, "sites": [["Na", "2e", -0.0015, 0.25, 0.1585], ["Na", "2e", 0.1811, 0.25, 0.5854], ["Ti", "2e", 0.5313, 0.25, 0.2802], ["Ti", "2e", 0.6473, 0.25, 0.985], ["Ti", "2e", 0.7496, 0.25, 0.6763], ["O", "2e", 0.3034, 0.25, 0.3171], ["O", "2e", 0.415, 0.25, 0.0436], ["O", "2e", 0.5153, 0.25, 0.7535], ["O", "2e", 0.6497, 0.25, 0.4626], ["O", "2e", 0.7189, 0.25, 0.1876], ["O", "2e", 0.8255, 0.25, 0.9087], ["O", "2e", 0.9445, 0.25, 0.6532]], "relaxed_in": "r²SCAN", "starting_structure": "a measured one from the Crystallography Open Database"}, "values": {"band_gap_in_HLE17_in_eV": 3.2, "excess_of_the_least_direct_gap_over_the_band_gap_in_HLE17_in_eV": 0}, "notes_on_the_results": {"notes": ["Band gap in HLE17, by VASP, on the structure that r²SCAN gave: 3.20 eV, direct, at Γ.", "Band gap in r²SCAN itself, by our DFT code in the ground state: 3.57 eV, indirect, from Γ to the zone-boundary point k = (0, 0, 0.5). Here k is in the reciprocal axes of the conventional cell."]}, "run_times": {"this_calculation": ["VASP, HLE17 ground state and band-edge search (24 atoms, 36 k-points): 15 min on 16 vCPUs (AMD EPYC)."]}}